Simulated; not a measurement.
{"formula": "Ca3LaMn2Ir2O12", "space_group": "P1", "property": "electric field gradients and quadrupole couplings", "method": {"name": "r²SCAN+U (U = 1.7 eV on Mn)", "program": "our DFT code", "known_error": "In our tests on 74 crystals, none a known magnet or with a U, 83 quadrupole couplings lay typically 10% from the measured ones, but small ones can be far off, and in four salts with nearly degenerate d orbitals Fe's Mössbauer splittings were mostly 1.6 to 3 times too large."}, "notes": ["The gradients are for atoms at rest. Vzz is the tensor's principal value of largest size. A coupling is the size of eQVzz/h, for the isotope's tabulated quadrupole moment Q (Stone, IAEA, INDC(NDS)-0833, 2021). A site's number counts its element's sites in the structure's order. The gradients are calculated with harder PAW data than usual, which can change the gradients at elements other than Ir by about a tenth.", "Spin–orbit coupling is left out, which can move the gradients at and beside Ir. In our tests it moved some heavy elements' by next to nothing, and Bi's in Bi₂Se₃ by over half.", "The gradients are those of the magnetic state, whose order, uneven filling of the orbitals or slight distortion can give a site a gradient or an asymmetry that the structure's symmetry forbids. Where it makes a site's atoms differ, the largest is given. An NQR line leaves out the hyperfine field of that order, which would split it.", "The remaining notes are on the crystal's structure and ground state.", "The magnetic orders were compared without spin–orbit coupling, which is strong on Ir, and can change which is lowest.", "r²SCAN+U can choose the wrong magnetic order, or give one to a crystal that really has none."], "caution": "Some of these results are doubtful; see the notes after them.", "values": {"sites": {"Ca1": {"Vzz_1e21_V_per_m2": -2.38, "asymmetry": 0.44, "isotope": "43Ca", "quadrupole_coupling_size_MHz": 2.35, "highest_NQR_line_MHz": 0.493}, "Ca2": {"Vzz_1e21_V_per_m2": -2.49, "asymmetry": 0.33, "isotope": "43Ca", "quadrupole_coupling_size_MHz": 2.46, "highest_NQR_line_MHz": 0.52}, "Ca3": {"Vzz_1e21_V_per_m2": -2.21, "asymmetry": 0.1, "isotope": "43Ca", "quadrupole_coupling_size_MHz": 2.18, "highest_NQR_line_MHz": 0.466}, "La": {"Vzz_1e21_V_per_m2": -10.3, "asymmetry": 0.71, "isotope": "139La", "quadrupole_coupling_size_MHz": 51.4, "highest_NQR_line_MHz": 10.4}, "Mn1": {"Vzz_1e21_V_per_m2": -2.5, "asymmetry": 0.34, "isotope": "55Mn", "quadrupole_coupling_size_MHz": 19.9, "highest_NQR_line_MHz": 5.85}, "Mn2": {"Vzz_1e21_V_per_m2": -2.03, "asymmetry": 0.56, "isotope": "55Mn", "quadrupole_coupling_size_MHz": 16.2, "highest_NQR_line_MHz": 4.6}, "O1": {"Vzz_1e21_V_per_m2": 10.3, "asymmetry": 0.26, "isotope": "17O", "quadrupole_coupling_size_MHz": 6.38, "highest_NQR_line_MHz": 1.89}, "O2": {"Vzz_1e21_V_per_m2": 8.34, "asymmetry": 0.26, "isotope": "17O", "quadrupole_coupling_size_MHz": 5.16, "highest_NQR_line_MHz": 1.53}, "O3": {"Vzz_1e21_V_per_m2": 8.39, "asymmetry": 0.21, "isotope": "17O", "quadrupole_coupling_size_MHz": 5.2, "highest_NQR_line_MHz": 1.54}, "O4": {"Vzz_1e21_V_per_m2": 10.6, "asymmetry": 0.26, "isotope": "17O", "quadrupole_coupling_size_MHz": 6.56, "highest_NQR_line_MHz": 1.94}, "O5": {"Vzz_1e21_V_per_m2": 10.5, "asymmetry": 0.22, "isotope": "17O", "quadrupole_coupling_size_MHz": 6.51, "highest_NQR_line_MHz": 1.93}, "O6": {"Vzz_1e21_V_per_m2": 9.75, "asymmetry": 0.12, "isotope": "17O", "quadrupole_coupling_size_MHz": 6.03, "highest_NQR_line_MHz": 1.8}, "O7": {"Vzz_1e21_V_per_m2": 10.0, "asymmetry": 0.3, "isotope": "17O", "quadrupole_coupling_size_MHz": 6.2, "highest_NQR_line_MHz": 1.83}, "O8": {"Vzz_1e21_V_per_m2": 10.5, "asymmetry": 0.17, "isotope": "17O", "quadrupole_coupling_size_MHz": 6.51, "highest_NQR_line_MHz": 1.94}, "O9": {"Vzz_1e21_V_per_m2": 10.4, "asymmetry": 0.25, "isotope": "17O", "quadrupole_coupling_size_MHz": 6.41, "highest_NQR_line_MHz": 1.9}, "O10": {"Vzz_1e21_V_per_m2": 8.2, "asymmetry": 0.33, "isotope": "17O", "quadrupole_coupling_size_MHz": 5.08, "highest_NQR_line_MHz": 1.49}, "O11": {"Vzz_1e21_V_per_m2": 8.08, "asymmetry": 0.1, "isotope": "17O", "quadrupole_coupling_size_MHz": 5.0, "highest_NQR_line_MHz": 1.5}, "O12": {"Vzz_1e21_V_per_m2": 10.4, "asymmetry": 0.47, "isotope": "17O", "quadrupole_coupling_size_MHz": 6.45, "highest_NQR_line_MHz": 1.86}}}, "structure": {"cell": {"a": 5.449, "b": 5.614, "c": 7.624, "alpha": 90.3, "beta": 90.19, "gamma": 88.32}, "sites": [["Ca", "1a", 0, 0, 0], ["Ca", "1a", 0.0228, 0.1137, 0.4999], ["Ca", "1a", 0.4965, 0.6169, 0.5014], ["La", "1a", 0.5208, 0.513, 0.002], ["Mn", "1a", 0.0116, 0.5578, 0.7442], ["Mn", "1a", 0.5116, 0.0581, 0.2562], ["Ir", "1a", 0.0123, 0.5569, 0.2554], ["Ir", "1a", 0.5111, 0.059, 0.747], ["O", "1a", 0.0891, 0.5852, -0.0028], ["O", "1a", 0.2015, 0.8424, 0.3016], ["O", "1a", 0.2218, 0.867, 0.7043], ["O", "1a", 0.3184, 0.3543, 0.3005], ["O", "1a", 0.3131, 0.3628, 0.7043], ["O", "1a", 0.418, 0.0771, 1.0033], ["O", "1a", 0.6079, 0.0274, 0.4997], ["O", "1a", 0.7161, 0.7622, 0.792], ["O", "1a", 0.7136, 0.7671, 0.2082], ["O", "1a", 0.798, 0.2525, 0.8009], ["O", "1a", 0.8243, 0.2712, 0.2002], ["O", "1a", 0.9148, 0.5263, 0.5032]], "relaxed_in": "r²SCAN+U (U = 1.7 eV on Mn)", "starting_structure": "a calculated one from the Alexandria database"}, "ground_state": {"method": "r²SCAN+U", "program": "our DFT code", "energy_above_hull_meV_per_atom": 45, "magnetic_order": "ferrimagnetic", "kind_of_order_is_decided_in_this_method": false}, "notes_on_the_results": {"notes": ["By Löwdin's projections, Ir1's d orbitals hold 6.91 electrons, and dxy + dx²−y² − (dxz + dyz)/2 − dz² is +0.20, with z along the axis of Vzz; Ir2's d orbitals hold 6.89 electrons, and dxy + dx²−y² − (dxz + dyz)/2 − dz² is +0.08, with z along the axis of Vzz. These counts move charge from anions to cations, so they compare only between sites with like neighbours, and to about 0.03 electron. A positive imbalance makes Vzz more positive, but uneven p orbitals, which aren't counted, often outweigh it.", "The gradient at Ir1 and Ir2 is less sure than the known error says. In our repeats of gradients over 0.3 × 10²¹ V/m² that passed our other checks, our DFT code's and VASP's sizes differed by over a quarter at 17 of 48 sites of Ni and 12 of 44 of Ir, against 4% of all others.", "At Ca1, Ca2, Ca3, La, Mn1, Mn2, O1, O2, O3, O4, O5, O6, O7, O8, O9, O10, O11 and O12, a coarser mesh of k-points may change the gradient by up to a quarter, or by 0.04 × 10²¹ V/m² where it is small.", "The remaining notes are on the crystal's structure and ground state.", "The electrons with a U may settle in several states, and this is the lowest that a search found in this cell.", "The crystal comes out as a metal with its U, which suits insulators: a U favours moments, and an order of charges or orbitals that would open a gap can be missed.", "Spin–orbit coupling takes the ground state's density of states at the Fermi level from 0.26 to 0.32 per eV per atom."]}, "run_times": {"this_property": ["Our DFT code, r²SCAN+U single point with electric field gradients (20 atoms, 810 k-points, spin-polarised, 800 eV cutoff): 41 min on 32 vCPUs (AMD EPYC).", "Our DFT code, r²SCAN+U single point with electric field gradients (20 atoms, 392 k-points, spin-polarised, 800 eV cutoff): 15 min on 16 vCPUs (AMD EPYC).", "Our DFT code, r²SCAN+U single point (20 atoms, 432 k-points, spin-polarised): 5.8 min on 16 vCPUs (AMD EPYC).", "Together these used 27 vCPU-hours."]}}